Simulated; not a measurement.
{"formula": "SrMg2FeH8", "space_group": "P-3m1", "property": "dielectric response", "method": {"name": "r²SCAN perturbation theory, at 0 K", "program": "dft", "known_error": "In our tests against measurements, in r²SCAN, electronic permittivities under 5, in transition metals' compounds, were typically 10% off (4 crystals), and static ones under 20 were 4% off (85, mostly measured at room temperature)."}, "notes": ["The indices and the reflectance, at normal incidence, hold well below the gap and above the vibrations, and the polarisability is by Clausius and Mossotti's relation. A single permittivity is a mean over directions, and the single index and the reflectance follow from the mean electronic permittivity. The principal indices are listed lowest first, and the birefringence is their spread.", "Tensors have x along a and y in the plane of a and b, and a Born tensor is that of the atom at its site's listed position, with a row for each direction of the field. An element's sites are numbered in the structure's order.", "The listed frequencies are harmonic, at Γ and transverse, with each degenerate set given once. Stability away from Γ wasn't calculated.", "The remaining notes are on the crystal's structure and ground state.", "The gap in r²SCAN is typically 20 to 30% too narrow, by our tests."], "values": {"static_permittivity": 11.9, "electronic_permittivity": 4.18, "ionic_permittivity": 7.77, "refractive_index": 2.05, "principal_refractive_indices": [2.014, 2.061, 2.061], "birefringence": 0.047, "reflectance_below_the_gap": 0.118, "electronic_polarisability_Å3_per_formula_unit": 13.9, "static_permittivity_tensor": [[13.1, 0, 0], [0, 13.1, 0], [0, 0, 9.67]], "electronic_permittivity_tensor": [[4.25, 0, 0], [0, 4.25, 0], [0, 0, 4.06]], "born_charges_e": [{"site": "Sr", "mean": 2.32, "tensor": [[2.05, 0, 0], [0, 2.05, 0], [0, 0, 2.85]]}, {"site": "Mg", "mean": 1.92, "tensor": [[2.11, 0, 0], [0, 2.11, 0], [0, 0, 1.54]]}, {"site": "Fe", "mean": -2.53, "tensor": [[-2.7, 0, 0], [0, -2.7, 0], [0, 0, -2.18]]}, {"site": "H1", "mean": -1.01, "tensor": [[-0.98, 0, 0], [0, -0.98, 0], [0, 0, -1.06]]}, {"site": "H2", "mean": -0.27, "tensor": [[-0.4, 0.23, -0.33], [0.23, -0.14, 0.19], [-0.23, 0.13, -0.27]]}], "infrared_active_frequencies_cm-1": [115, 163, 242, 299, 649, 890, 932, 984, 1101, 1749, 1843], "permittivity_that_each_adds": [1.17, 1.19, 3.33, 0.36, 1.29, 0.0, 0.01, 0.0, 0.29, 0.11, 0.02], "other_optical_frequencies_cm-1": [253, 261, 280, 498, 782, 827, 1027, 1051, 1164, 1857, 1892], "highest_polar_longitudinal_frequency_cm-1": 1862}, "structure": {"cell": {"a": 4.468, "c": 6.539}, "sites": [["Sr", "1a", 0, 0, 0], ["Mg", "2d", "1/3", "2/3", 0.3791], ["Fe", "1b", 0, 0, 0.5], ["H", "2d", "1/3", "2/3", 0.0882], ["H", "6i", 0.1611, 0.8389, 0.643]], "relaxed_in": "r²SCAN", "starting_structure": "a calculated one from the Materials Project"}, "ground_state": {"method": "r²SCAN", "program": "dft", "energy_above_hull_meV_per_atom": 0, "magnetic_order": "none"}, "notes_on_the_results": {"notes": ["Of the 7.77 that the ions add to the mean permittivity, 3.33 comes from the vibration at 242 cm⁻¹ (kinetic energy 57% Mg and 41% Fe), 1.29 from that at 649 cm⁻¹ (99% H) and 1.19 from that at 163 cm⁻¹ (53% Sr and 37% Fe). The lowest vibration that adds 0.1 or more is at 115 cm⁻¹ (56% Sr, 24% Fe and 18% Mg), and adds 1.17. The polar vibrations' mean frequency, weighted by what each adds and taken over inverse squares, is 198 cm⁻¹.", "The lowest optical vibration's kinetic energy is 56% Sr, 24% Fe and 18% Mg, and the highest one's 100% H.", "The structure's symmetry forbids piezoelectricity."]}, "run_times": {"this_property": ["r²SCAN DFPT Γ-point phonons, permittivity and Born charges with their ground state (12 atoms, 144 k-points, further k-points of its own for the field's response): 18 s on 16 vCPUs (AMD EPYC)."]}}